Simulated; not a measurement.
{"formula": "Ti3Ru4Al", "space_group": "R-3m", "property": "relaxed structure and formation energy", "method": {"name": "r²SCAN", "program": "dft", "known_error": "On alloys and other crystals with few anions or none in our tests, it missed measured formation enthalpies by 0.05 eV per atom and volumes by 1.5% on average. Its competing phases and elements may have used any of our builds. Put on one zero, their energies agreed within 0.13 meV per atom in nine of ten, but about one magnetic run in fifty ended in another state."}, "notes": ["A learned potential took the relaxation's first steps, and DFT finished it. No distortion of lower symmetry was looked for, except any that an order of spins or orbitals brings, so the crystal may be unstable against one.", "The hull is built from a list of measured and predicted phases of these elements, in the same method. Most of those were relaxed by a learned potential and then loosely by DFT, which in a few left the potential's cell as it was.", "In our tests the cohesive energies of 22 transition metals missed by 0.4 eV per atom on average, and a compound carries its elements' errors in proportion.", "The states at the Fermi level are averaged over about 0.1 eV.", "A label such as Ti1 counts that element's sites, in the structure's order.", "The formation energy is relative to ω-Ti (lower in r²SCAN than its usual form), hcp Ru and fcc Al."], "values": {"formation_energy_eV_per_atom": -0.857, "energy_above_hull_meV_per_atom": 7, "cohesive_energy_eV_per_atom": 6.21, "band_gap_eV": 0.0, "states_at_fermi_level_per_eV_per_atom": 0.5, "unenhanced_sommerfeld_coefficient_mJ_per_K2_per_mol_of_atoms": 1.17, "density_g_per_cm3": 8.45, "volume_Å3_per_atom": 14.11, "magnetic_order": "none", "dimensions_of_bonding": 3, "is_polar": false, "nearest_neighbours_Å": {"Ti–Ru": 2.59, "Ru–Al": 2.64}, "neighbours": {"Ti1": "8 Ru (2 at 2.60 and 6 at 2.64 Å) and 6 Ti at 3.09 Å", "Ti2": "8 Ru at 2.59 to 2.69 Å, 3 Al at 3.00 Å and 3 Ti at 3.09 Å", "Ru1": "5 Ti (1 at 2.59, 1 at 2.60 and 3 at 2.61 Å), 3 Al at 2.65 Å and 6 Ru (3 at 3.03 and 3 at 3.08 Å)", "Ru2": "7 Ti (3 at 2.64, 3 at 2.67 and 1 at 2.69 Å), 1 Al at 2.64 Å and 6 Ru at 3.03 Å", "Al": "8 Ru (2 at 2.64 and 6 at 2.65 Å) and 6 Ti at 3.00 Å"}, "lowest_mixture_of_other_formulas": [{"formula": "Ti5Ru6Al", "space_group": "Immm", "share_of_atoms": 0.75, "formation_energy_eV_per_atom": -0.86, "structure_is_from": "Alexandria"}, {"formula": "Ru2TiAl", "space_group": "Fm-3m", "share_of_atoms": 0.25, "formation_energy_eV_per_atom": -0.829, "structure_is_from": "the Materials Project"}], "energy_above_that_mixture_meV_per_atom": -5}, "structure": {"cell": {"a": 4.312, "c": 21.036}, "sites": [["Ti", "3a", 0, 0, 0], ["Ti", "6c", 0, 0, 0.2465], ["Ru", "6c", 0, 0, 0.1234], ["Ru", "6c", 0, 0, 0.3745], ["Al", "3b", 0, 0, 0.5]], "relaxed_in": "r²SCAN", "before_relaxation": {"source": "a guess, made by putting other elements into a known structure and scaling its cell", "space_group": "R-3m", "cell": {"a": 4.324, "c": 21.08}, "sites": [["Ti", "3a", 0, 0, 0], ["Ti", "6c", 0, 0, 0.2469], ["Ru", "6c", 0, 0, 0.1215], ["Ru", "6c", 0, 0, 0.3731], ["Al", "3b", 0, 0, 0.5]]}}, "notes_on_the_results": {"notes": ["The crystal lies 7 meV per atom above another structure of this formula, one built by analogy with a form of Ru₄AlSi₃, in space group I4/mmm. That structure has a formation energy of −0.865 eV per atom and 14.1 Å³ per atom, and is listed with 8 atoms in its primitive cell. On its own mesh of k-points, that structure's gap is zero in r²SCAN.", "No lower state came from starting with parallel spins."]}, "run_times": {"relaxation_and_ground_state": ["The learned potential PET-MAD, first guess at the structure, which DFT may not use (8 atoms): 11 s on 4 vCPUs (Intel Xeon).", "r²SCAN single point, 5 runs (8 atoms): from 8 s (256 k-points, light settings) to 19 s (864 k-points) on 4 vCPUs (Intel Xeon), summing to 67 s.", "r²SCAN relaxation, 2 runs (8 atoms, 5 steps): 8 s (392 k-points) and 19 s (864 k-points) on 16 vCPUs (Intel Xeon).", "r²SCAN single point with band energies (8 atoms, 500 k-points, bands at 213 k-points): 6 s on 16 vCPUs (AMD EPYC).", "Together these used 14 vCPU-minutes."]}}